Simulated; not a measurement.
{"formula": "In2AlF5", "space_group": "P4/mmm", "property": "orbital make-up of the electronic states", "method": {"name": "r²SCAN, with Löwdin's projections of the states", "program": "our DFT code", "known_error": "In our tests on 61 crystals, our DFT code and VASP agreed within 0.05 eV on a centre and 1 point on a share nine times in ten, but another choice of orbitals often changes a share by 10 to 60% of itself, and typically moves a centre by 0.1 eV, or by 0.3 for an early metal's d and 0.7 for a metal's p."}, "notes": ["Our DFT code projects the states on free atoms' orbitals, made orthogonal by Löwdin's method, and our own script averages over energy, so counts and shares are approximate.", "A shell's centre is the mean energy of the middle 80% of its filled states, over all its element's atoms, and its marks are the means around their 10% and 90% points. Its count includes its share of the bonds, so a formally empty shell has one too.", "What a shell has below the lowest energy that is counted, as in the 2s bands of N, O and F, is left out, so its count can be short.", "Energies are from the valence-band top, and states are counted down to −12 eV, or −17 for In 5s. A shell may have gaps between its marks, so its centre is a mean and needn't be a level. Weight in a distant band can pull a mark far out, and the centre too.", "The shares of the highest filled and the lowest empty state are means over any states that are degenerate with them. Those within 0.3 eV can differ, since a flatter band nearby can outweigh that state.", "The rest of the states lies in shells that aren't named, such as most elements' outer s, or in no orbital, as between the atoms.", "These states are calculated without spin–orbit coupling, which would split In 5p.", "The remaining notes are on the crystal's structure and ground state.", "The gap of a halide in r²SCAN is typically 25 to 35% too narrow, by our tests."], "caution": "The crystal's structure or ground state is in some doubt; see the notes after the results.", "structure": {"cell": {"a": 6.237, "c": 3.71}, "sites": [["In", "2e", 0, 0.5, 0.5], ["Al", "1a", 0, 0, 0], ["F", "1b", 0, 0, 0.5], ["F", "4j", 0.2033, 0.2033, 0]], "relaxed_in": "r²SCAN", "starting_structure": "a calculated one, made by putting other elements into a structure from the Materials Project or the Crystallography Open Database and relaxing it with the learned potential PET-OMat"}, "values": {"filled_shells": {"In 5s": {"electrons_per_atom": 1.8, "centre_eV": -1.33, "lower_mark_eV": -5.0, "upper_mark_eV": -0.3}, "In 5p": {"electrons_per_atom": 0.4, "centre_eV": -3.9, "lower_mark_eV": -5.5, "upper_mark_eV": -1.0}, "Al 3p": {"electrons_per_atom": 0.6, "centre_eV": -5.58, "lower_mark_eV": -7.4, "upper_mark_eV": -3.3}, "F 2p": {"electrons_per_atom": 5.7, "centre_eV": -4.2, "lower_mark_eV": -6.1, "upper_mark_eV": -2.8}}, "shares_within_0.3_eV_of_the_valence_band_top_percent": {"In 5s": 76, "F 2p": 22, "In 5p": 1, "the rest": 1}, "shares_within_0.3_eV_of_the_conduction_band_bottom_percent": {"In 5p": 88, "F 2p": 6, "In 5s": 1, "the rest": 5}, "shares_of_the_highest_filled_state_percent": {"In 5s": 73, "F 2p": 26, "Al 3p": 1}, "shares_of_the_lowest_empty_state_percent": {"In 5p": 88, "F 2p": 7, "the rest": 5}}, "ground_state": {"method": "r²SCAN", "program": "our DFT code", "energy_above_hull_meV_per_atom": 92, "magnetic_order": "none"}, "notes_on_the_results": {"notes": ["The remaining notes are on the crystal's structure and ground state.", "Another structure of this formula, one built by analogy in space group Cmcm, lies 22 meV per atom below the crystal."]}, "run_times": {"this_property": ["Our DFT code, r²SCAN single point with density of states (8 atoms, 112 k-points, 1,215-point k-mesh for the density of states): 15 s on 16 vCPUs (Intel Xeon)."]}}